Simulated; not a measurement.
{"step": "CHCHCCHCHCC* → CHCHCCHCH* + C2*", "face": "NiAl(100)", "about": "Part of a network of reactions for the thermal atomic layer deposition of NiAl on itself. The slab was cut from the crystal at rev-vdW-DF2's lattice (a = 2.881 Å), and is 8.6 Å thick, with its lowest 57% of atoms held and Al outermost. In rev-vdW-DF2 its surface energy is 26% above that of the lowest face that was tried, (110), at chemical potentials midway between those of the film's equilibria with its two neighbouring solids. In rev-vdW-DF2's tests of this slab with Cl, CO and an adatom, a finer k-mesh than the energies' moved an energy of adsorption by up to 0.02 eV (1.4%), a wider cell (where the site was the same) by 0.007 eV (0.4%), and more held layers by 0.03 eV (1.9%), where the percentages are of those energies' mean size.", "method": "Plane-wave PAW DFT in our DFT code. rev-vdW-DF2 made the structures and vibrations, from starts that learned potentials proposed, and r²SCAN+rVV10, optB88-vdW and RPBE are single points on those structures. optB88-vdW is close kin to rev-vdW-DF2, so their agreement shows little, and RPBE has no dispersion, so it binds large fragments too weakly. A star marks what is adsorbed. Each fragment is alone in its cell on a clean face, where a film that grows is crowded and rough. Energies are electronic, with no zero-point energy unless they say so. The slab is Al48Ni36, with its lowest 48 atoms held, in a cell of 1.00 nm² by 25 Å, with a dipole correction. Its k-mesh is 2×2 shifted for structures and 3×3 shifted for energies, which are extrapolated from a Gaussian smearing of 0.2 eV. Each energy had a search for lower electronic states. rev-vdW-DF2's also tested for a magnet, and the other methods have spin only where it found one. Wavenumbers are with the slab held still, so by the reduced mass the stretch of a bond to one of its atoms is too low, by up to about half where that atom is much the lighter. Reactants and products are each at their lowest found, and apart, from runs that aren't among those timed here. Atoms count as bonded within 1.22 times the sum of their covalent radii plus 0.1 Å, and hollows of different stacking aren't told apart.", "search": "The learned potential PET-MAD began 18 scans and 40 guesses with the bonds half made, and refined the lowest, which it also tried at 24 other places. Another learned potential climbed from 32 copies of the lowest tops. DFT tried 2 of the lowest paths, and a lower one may exist. Moves between sites and conformers are taken to be faster than the step. One calculator jumped between all these structures, which is the likely cause of any warning on its trajectory's energy.", "known_errors": ["Against 15 barriers of small molecules on Ru, Rh, Ir and NiAl, derived from measurements (three are those of functionals that match molecular beams, one of them RPBE), the mean absolute error was 0.41 eV (46% of the mean size) in rev-vdW-DF2, 0.50 (55%) in r²SCAN+rVV10, 0.35 (39%) in optB88-vdW and 0.16 (18%) in RPBE. On average rev-vdW-DF2 put the 7 from the gas 0.56 eV (77%) too low, the 5 splittings on the surface 0.29 eV (31%) too low and the 3 recombinations 0.28 eV (22%) too high. In rev-vdW-DF2, 29 differences between them of over 0.2 eV (0.87 on average) were 58% off, and 86% had the right sign. So rev-vdW-DF2 missed our pass mark (0.2 eV and 25%, with differences under 50% off and 85% right in sign). RPBE met it. Trends between faces are barely tested. No measured case had a halogen, a precursor or a large ligand, or was on Mo or a silicide.", "A random 162 steps were searched again on PET-MAD alone, about three times as hard and from another seed. In rev-vdW-DF2 its top was over 0.1 eV lower (about 14% of a typical barrier) in 24, and that much higher in 11. Only 10 of the lower ones were converged saddles that lead to the products, and those were at most 0.5 eV lower.", "As a test of the program alone, VASP made r²SCAN+rVV10 single points on the same structures for 1099 steps of smaller fragments without spin. Its barriers differed from our DFT code's by a mean 0.004 eV (0.6% of their mean size), and by at most 0.03."], "outcome": "The top is a saddle that was converged on DFT's forces, with a negative curvature along its mode. DFT relaxations from its two sides gave the structures before and after it. Those could stop at 0.05 eV/Å, so either may be a shelf and no true minimum.", "top_above_the_reactants_eV": {"rev-vdW-DF2": 1.17, "r²SCAN+rVV10": 1.27, "optB88-vdW": 1.04, "RPBE": 1.1, "range": "0.23 eV, 20% of their mean size (0.23 eV without RPBE)"}, "reaction_energy_eV": {"rev-vdW-DF2": -0.25, "r²SCAN+rVV10": -0.22, "optB88-vdW": -0.37, "RPBE": -0.25, "range": "0.15 eV, 55% of their mean size (0.15 eV without RPBE)", "signs": "agree"}, "rates": {"about": "By transition-state theory, at kT/h over the highest in free energy of the top and the two sides, with no tunnelling, diffusion or count of equivalent paths. Where two fragments meet, a constant is per site, and is to be multiplied by both coverages. The adsorbate's atoms vibrate harmonically on a rigid slab, with imaginary modes and those under 50 cm⁻¹ raised to that, which understates the entropy of what is loosely bound.", "°C": [200, 300, 400], "forward": {"rev-vdW-DF2_zero_point_change_to_the_top_eV": -0.06, "rev-vdW-DF2_prefactor_over_the_top_at_300_°C_per_s": "1.8e+13", "log10_rate_constant_per_s": {"rev-vdW-DF2": [1.3, 3.5, 5.0], "r²SCAN+rVV10": [0.3, 2.6, 4.3], "optB88-vdW": [2.7, 4.6, 6.0], "RPBE": [2.2, 4.2, 5.6], "range": [2.4, 2.0, 1.7], "range_without_RPBE": [2.4, 2.0, 1.7]}}, "backward": {"rev-vdW-DF2_zero_point_change_to_the_top_eV": -0.02, "rev-vdW-DF2_prefactor_over_the_top_at_300_°C_per_s": "1.4e+13", "log10_rate_constant_per_s": {"rev-vdW-DF2": [-1.9, 0.8, 2.7], "r²SCAN+rVV10": [-2.6, 0.2, 2.2], "optB88-vdW": [-1.8, 0.9, 2.7], "RPBE": [-1.0, 1.5, 3.3], "range": [1.6, 1.3, 1.1], "range_without_RPBE": [0.8, 0.7, 0.5]}}}, "in_rev-vdW-DF2": {"apart": {"CHCHCCHCHCC*": "C to 3 Al; C to 2 Al (×3); C to 1 Al", "CHCHCCHCH*": "C to 2 Al (×3)", "C2*": "C to 2 Al and 1 Ni (×2)"}, "along_the_path": {"before": {"eV_against_the_top_on_the_structures_mesh": -1.2, "parting_C2–C3_Å": 1.44, "bonded": "C to 3 Al; C to 2 Al (×3); C to 1 Al"}, "top": {"eV_against_the_top_on_the_structures_mesh": 0.0, "parting_C2–C3_Å": 2.1, "bonded": "C to 2 Al (×4); C to 1 Al"}, "after": {"eV_against_the_top_on_the_structures_mesh": -0.4, "parting_C2–C3_Å": 2.89, "bonded": "C to 2 Al (×4); C to 1 Al"}}, "at_the_top": {"bonds_to_the_slab_Å": {"C1–Al(s)": [2.02, 2.06], "C2–Al(s)": [1.99, 2.53], "C3–Al(s)": [2.01], "C7–Al(s)": [2.08, 2.13], "C10–Al(s)": [2.07, 2.11]}, "own_bonds_Å": {"C1–C2": 1.31, "C3–C5": 1.39, "C5–C7": 1.46, "C7–C8": 1.43, "C8–C10": 1.42}, "bader_charge_e": -4.67, "bader_charges_e": {"C1": -1.18, "C2": -0.74, "C3": -0.63, "C5": -0.05, "C7": -1.01, "C8": -0.04, "C10": -1.09}, "work_function_eV": {"clean": 4.22, "with_it": 4.06}, "largest_move_of_a_slab_atom_Å": 0.25, "wavenumbers_cm-1": "381i 133 172 190 245 288 292 320 354 376 403 440 484 511 573 642 778 803 928 946 1004 1079 1177 1208 1228 1276 1364 1399 1513 2918 2930 2979 3020", "structure_Å": "C1 0.00 0.00 1.27; C2 1.27 -0.29 1.40; C3 1.62 -2.28 1.97; H4 0.87 -2.26 2.77; C5 2.89 -2.66 2.40; H6 3.01 -2.87 3.48; C7 4.08 -2.95 1.60; C8 5.16 -3.64 2.24; H9 5.05 -3.76 3.34; C10 6.30 -4.23 1.66; H11 6.97 -4.70 2.40; Al(s) 0.13 1.63 0.02; Al(s) -1.49 -0.74 0.14; Al(s) 1.00 -2.43 0.07; Al(s) 2.62 0.06 -0.02; Al(s) 4.80 -1.72 0.02; Al(s) 3.39 -3.94 -0.10; Al(s) 7.30 -3.29 0.10; Al(s) 5.84 -5.52 0.05"}}, "run_times": ["a search for a fragment's poses with the learned potential PET-MAD (95 atoms): 590 s on 16 vCPUs (Intel Xeon).", "a search for a step's saddles with the learned potential PET-MAD (95 atoms): 949 s on 16 vCPUs (Intel Xeon).", "rev-vdW-DF2 search for a saddle and its ends in our DFT code, with the learned potential PET-MAD choosing the steps, 2 runs (95 atoms): 358 to 424 s each on 16 vCPUs (AMD EPYC).", "rev-vdW-DF2 relaxation of a slab in our DFT code (84 atoms): 53 s on 16 vCPUs (Intel Xeon).", "rev-vdW-DF2 single point on a slab in our DFT code, with a search for lower electronic states, 3 runs (84 to 95 atoms): 25 to 516 s each on 16 vCPUs (AMD EPYC, Intel Xeon).", "r²SCAN+rVV10 single point on a slab in our DFT code, with a search for lower electronic states, 2 runs (84 to 95 atoms): 114 to 214 s each on 16 vCPUs (AMD EPYC, Intel Xeon).", "optB88-vdW single point on a slab in our DFT code, with a search for lower electronic states, 2 runs (84 to 95 atoms): 37 to 94 s each on 16 vCPUs (AMD EPYC, Intel Xeon).", "RPBE single point on a slab in our DFT code, with a search for lower electronic states, 2 runs (84 to 95 atoms): 58 to 68 s each on 16 vCPUs (Intel Xeon).", "searches for saddles and their ends with a learned potential, and not DFT (95 atoms): 10 s on one shared H100.", "rev-vdW-DF2 force constants of an adsorbate by finite differences in our DFT code, 2 runs (95 atoms): 760 to 1,330 s each on 16 vCPUs (Intel Xeon)."]}